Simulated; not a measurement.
{"formula": "MnPtCu4", "space_group": "C2/m", "property": "Bader charges", "method": {"name": "r²SCAN, with Bader's analysis of the density", "program": "our DFT code", "known_error": "In our tests on over 100 crystals, our DFT code's and VASP's mean charges of an element differed by 0.01 e in the median, and by about 0.3 e at most, in perchlorates, where our DFT code's match a calculation with all the electrons."}, "notes": ["Sites are numbered by element in the order of the structure's list, and are given only where an element's atoms differ by 0.05 e or more.", "A Bader charge is not an oxidation state: in a salt it's usually smaller, and in an alloy it also counts how the atoms share the space.", "Our own script averages the atoms' charges, and gives any maximum of the density on a bond between two like atoms of a non-metal or metalloid to those atoms.", "Electrons between the atoms, as in an electride, count as an atom's unless the density has a maximum there.", "The values leave out spin–orbit coupling.", "The remaining notes are on the crystal's structure and ground state.", "r²SCAN can give a metal moments that are too large, or that the real one lacks, and can choose the wrong order."], "caution": "The crystal's structure or ground state is in some doubt; see the notes after the results.", "structure": {"cell": {"a": 8.329, "b": 3.696, "c": 5.228, "beta": 108.52}, "sites": [["Mn", "2a", 0, 0, 0], ["Pt", "2c", 0, 0, 0.5], ["Cu", "4i", 0.3303, 0, 0.1645], ["Cu", "4i", 0.3304, 0, 0.6681]], "relaxed_in": "r²SCAN", "starting_structure": "a calculated one from the Alexandria database"}, "values": {"mean_charges_e": {"Mn": 0.8, "Pt": -0.88, "Cu": 0.02}, "charges_of_unlike_sites_e": {"Cu1": -0.02, "Cu2": 0.06}, "mean_basin_volumes_Å3": {"Mn": 10.8, "Pt": 18.5, "Cu": 11.8}}, "ground_state": {"method": "r²SCAN", "program": "our DFT code", "energy_above_hull_meV_per_atom": 95, "magnetic_order": "antiferromagnetic", "kind_of_order_is_decided_in_this_method": false}, "notes_on_the_results": {"notes": ["The remaining notes are on the crystal's structure and ground state.", "The magnetic order is undecided, since the lowest states are too close to rank with confidence."]}, "run_times": {"this_property": ["Our DFT code, r²SCAN single point with Bader charges (12 atoms, 735 k-points, spin-polarised): 66 s on 16 vCPUs (AMD EPYC)."]}}